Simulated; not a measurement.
{"formula": "K2Cu2PuSe4", "space_group": "C2/m", "property": "band gap", "method": {"name": "HSE06, without phonons or spin–orbit coupling", "program": "dft", "known_error": "We have no test on such magnets, and in our tests on four magnetic dioxides of actinides HSE06 missed the measured gap by 0.3 eV on average."}, "notes": ["Whether the gap is direct is judged in the zone of the magnetic cell, which is twice as large as the crystal's primitive cell and folds its bands.", "Spin–orbit coupling, which is left out, splits a partly filled f shell, and may change this gap markedly.", "The remaining notes are on the crystal's structure and ground state.", "A partly filled 5f shell has several states in r²SCAN, and a calculation can end in one that is up to 0.1 eV per atom above the lowest, with another gap and another ranking of the magnetic orders.", "r²SCAN puts the filled 5f levels of plutonium too high and the empty ones too low, so the real gap may be much wider than r²SCAN's.", "r²SCAN+rVV10 can choose the wrong magnetic order, or give one to a crystal that really has none."], "caution": "The crystal's structure or ground state is in some doubt; see the notes after the results.", "values": {"band_gap_eV": 0.58, "gap_type": "indirect", "least_direct_gap_eV": 0.61, "band_gap_with_spin_orbit_eV": null}, "structure": {"cell": {"a": 14.804, "b": 4.072, "c": 7.762, "beta": 109.85}, "sites": [["K", "4i", 0.1347, 0, 0.5623], ["Cu", "4i", 0.3174, 0, 0.0131], ["Pu", "2a", 0, 0, 0], ["Se", "4i", 0.2013, 0, 0.181], ["Se", "4i", 0.479, 0, 0.2391]], "relaxed_in": "r²SCAN+rVV10", "starting_structure": "a calculated one from the Alexandria database"}, "ground_state": {"method": "r²SCAN+rVV10", "program": "dft", "energy_above_hull_meV_per_atom": 0, "band_gap_eV": 0.2, "band_gap_with_spin_orbit_eV": 0.21, "magnetic_order": "antiferromagnetic"}, "notes_on_the_results": {"notes": ["HSE06 with spin–orbit coupling isn't set up here for magnets. The change that the coupling makes in r²SCAN+rVV10 would leave a gap of 0.59 eV, but what it does to this partly filled shell there needn't hold in HSE06.", "The remaining notes are on the crystal's structure and ground state.", "The ground state's moments on plutonium are the spins alone, without the orbital moments that spin–orbit coupling brings. The real moments on plutonium, and their order, may be quite different, or they may vanish.", "The ground state's band edges weren't searched for again with spin–orbit coupling, so its gap with that may be too wide."]}, "run_times": {"this_property": ["HSE06 single point with band energies, 3 runs (18 atoms, 3×3×3 k-mesh, bands at 7 k-points, spin-polarised): 20 to 30 min each on 32 vCPUs (Intel Xeon), summing to 71 min.", "PBEsol+U single point, 2 runs (18 atoms, 8 k-points, spin-polarised): 26 s to 2.9 min each on 4 vCPUs (Intel Xeon).", "PBEsol+U search for the lowest filling of the orbitals (18 atoms, 8 k-points, spin-polarised, light settings): 6.9 min on 4 vCPUs (Intel Xeon).", "Together these used 38 vCPU-hours."]}}